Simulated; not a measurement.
{"title": "Infrared bands before and after a step. SiH₃CH₃(g) → SiH₃* + CH₃*, at neighbouring atoms of two dimers in one row (bare Ge and bare Ge) on otherwise H-covered Si(001)-2×1", "sort": "dissociative adsorption", "process": "epitaxy on Si from the vapour, or its doping, pretreatment or contamination", "equation": "SiH₃CH₃(g) → SiH₃* + CH₃*", "surface": "H-covered Si(001)-2×1: rows of dimers, eight to a cell. Each dangling bond bears H, except at the reacting site. The site is neighbouring atoms of two dimers in one row (Ge and Ge), which are bare. What it costs to uncover a site isn't counted. In the equation, * marks a group on the surface.", "molecules": ["methylsilane"], "series": [{"series": "dissociative adsorption, as the reaction changes (crystal: Si; face: (001)-2×1; cover of the other sites: H; at neighbouring atoms of two dimers in one row (bare Ge and bare Ge))", "what_changes": "the reaction", "here": "SiH₃CH₃(g) → SiH₃* + CH₃*"}, {"series": "dissociative adsorption, as the site's atoms change (reaction: SiH₃CH₃(g) → SiH₃* + CH₃*; crystal: Si; face: (001)-2×1; cover of the other sites: H; site: neighbouring atoms of two dimers in one row)", "what_changes": "the site's atoms", "here": "at neighbouring atoms of two dimers in one row (bare Ge and bare Ge)"}, {"series": "dissociative adsorption, as the site changes (reaction: SiH₃CH₃(g) → SiH₃* + CH₃*; crystal: Si; face: (001)-2×1; cover of the other sites: H; site's atoms: Ge and Ge)", "what_changes": "the site", "here": "at neighbouring atoms of two dimers in one row (bare Ge and bare Ge)"}], "method": {"structures": "The slab has 7 atomic layers, and was built at the bulk's r²SCAN+rVV10 lattice constants. Its lowest two layers are held, as is the underside's ending of H. The top's reconstruction and cover were chosen, and weren't tested against others. A learned potential (or in a few steps a rule) proposed the step's product, and r²SCAN+rVV10 in our DFT code relaxed it and the surface before the step. Lower forms may exist. The periodic cell is 15.37 by 15.37 Å at 90°, with about 10 Å of vacuum along z. For this record each method relaxed all but the 64 held atoms again, in that same cell, by our quasi-Newton optimiser on VASP's forces, to 0.015 eV/Å unless a doubt says otherwise.", "dft": "Plane-wave PAW DFT in VASP 6.6.1, with a cutoff of 520 eV, the single k-point (0.25, 0.25), Gaussian smearing of 0.02 eV, a dipole correction, and no spin unless a note says so. A value is r²SCAN+rVV10's unless it names another method.", "vibrations": "Each method's force constants are from central differences of its forces, at ±0.03 Å, or ±0.015 Å for an H on C, N, O, F or another H. Only the atoms whose positions are listed move: the added and the reacting groups, some other groups whose bond to H the step stretches, shortens or turns, and some of the atoms that hold them. The others are held in place, and atoms that a translation of the slab relates share their constants.", "bands": "A band gathers nearby modes with one assignment, and gives their summed intensity and their mean wavenumber, weighted by the intensities of r²SCAN+rVV10's modes. Another method's modes, and those with every moving H replaced by D, are matched by overlap, and left out where that is poor. Modes under 300 cm⁻¹ aren't given, nor the slab's own, nor most that are dark because like groups move out of phase. A band's coupling is the kinetic energy that the held neighbours would have as free masses, as a share of its own. It's stated from 4%, where the band is less sure, and the band is left out from 8%, or from 30% for a ligand's own motion. Some that are given still lie among the slab's own phonons, and would mix with them.", "assignments": "Our code makes the assignments, by each bond's share of the potential energy and the bends' kinetic energies. Shares are rough for bends, and for bonds in a ring or a bridge, so a name with a share under half is unsure too. “On” lists a group's bonded neighbours, and a dash says nothing of a bond's order. Symmetric and antisymmetric compare a bridge's bonds to like atoms, and otherwise the like bonds of the atom that is named first. A force constant is the Cartesian one between the bond's two atoms, along the bond, and not a valence one.", "intensities": "An intensity is the usual double-harmonic one, per mole of cells, for only the named directions of the field. The normal one is from the slope of the whole cell's dipole, so it includes the slab's screening, and is that for a field in the vacuum. That slope is found from the forces in fields of ±0.1 V/Å. The in-plane one sums both directions, from PBEsol's Born charges by perturbation theory, with no dipole correction. These are rough on so few k-points, and what their sum misses zero by is taken off the slab's own heavy atoms. ", "anharmonicity": "“With anharmonicity” is an estimate for stretches of H, which takes each bond as a Morse oscillator whose exponent is from DFT's forces at ±0.06 Å, with one exponent for all of a carbon's H. It's rough for hydrogen-bonded groups."}, "known_errors": ["Against 31 measured bands of groups on semiconductors, r²SCAN+rVV10's wavenumbers (with anharmonicity for stretches of H, and otherwise harmonic) are a median 0.6% off, or 12 cm⁻¹, with 12 too high. 30 are within 6%, and the worst is 7% off. Of 23 differences of 20 cm⁻¹ or more between like bands, 23 have the right sign, and their median error is 30%. That passed our marks, which were a median of 2.5%, nine in ten within 6%, four signs in five, and differences to 50%.", "Intensities weren't checked on surfaces. In 21 measured bands of 8 small gases, r²SCAN+rVV10's are a median 18% off, and lie between 0.7 and 1.6 times the measured ones, which are themselves unsure by 10 to 20%.", "The former's intensities of over 10 km/mol changed by a median of under 1% (at most 87%).", "The former's intensities of over 10 km/mol changed by a median 3% (at most 25%).", "Wavenumbers are unscaled, and are for this one structure at rest, with its periodic images moving in phase. Overtones, Fermi resonances, line widths, temperature, other conformers and sites, and coupling to groups that are held are all left out."], "after_the_step": {"moving_atoms": "Ge₂SiCH₆", "modes_given": "18 of 30", "bands": [{"assignment": "antisymmetric C–H stretch of CH₃ on Ge", "at": "C160", "modes": 2, "harmonic_per_cm": {"r²SCAN+rVV10": 3129, "rev-vdW-DF2": 3037, "PBEsol": 3061}, "range_per_cm": [3125, 3136], "with_anharmonicity_per_cm": 3001, "harmonic_with_D_per_cm": 2318, "normal_intensity_km_per_mol": {"r²SCAN+rVV10": 0.4, "rev-vdW-DF2": 0.4, "PBEsol": 0.1}, "in_plane_intensity_km_per_mol": {"PBEsol": 2.9}, "bond_Å": {"r²SCAN+rVV10": 1.091, "rev-vdW-DF2": 1.1, "PBEsol": 1.101}, "force_constant_eV_per_Å2": 31.0}, {"assignment": "symmetric C–H stretch of CH₃ on Ge", "at": "C160", "modes": 1, "harmonic_per_cm": {"r²SCAN+rVV10": 3030, "rev-vdW-DF2": 2945, "PBEsol": 2959}, "with_anharmonicity_per_cm": 2902, "harmonic_with_D_per_cm": 2170, "normal_intensity_km_per_mol": {"r²SCAN+rVV10": 3.1, "rev-vdW-DF2": 2.7, "PBEsol": 1.9}, "in_plane_intensity_km_per_mol": {"PBEsol": 0.3}, "bond_Å": {"r²SCAN+rVV10": 1.091, "rev-vdW-DF2": 1.1, "PBEsol": 1.101}, "force_constant_eV_per_Å2": 31.0}, {"assignment": "antisymmetric Si–H stretch of SiH₃ on Ge", "at": "Si159", "modes": 2, "harmonic_per_cm": {"r²SCAN+rVV10": 2214, "rev-vdW-DF2": 2146, "PBEsol": 2147}, "range_per_cm": [2210, 2217], "with_anharmonicity_per_cm": 2137, "harmonic_with_D_per_cm": 1600, "bond_Å": {"r²SCAN+rVV10": 1.485, "rev-vdW-DF2": 1.496, "PBEsol": 1.5}, "force_constant_eV_per_Å2": 16.7}, {"assignment": "symmetric Si–H stretch of SiH₃ on Ge", "at": "Si159", "modes": 1, "harmonic_per_cm": {"r²SCAN+rVV10": 2197, "rev-vdW-DF2": 2127, "PBEsol": 2127}, "with_anharmonicity_per_cm": 2120, "harmonic_with_D_per_cm": 1563, "bond_Å": {"r²SCAN+rVV10": 1.485, "rev-vdW-DF2": 1.496, "PBEsol": 1.5}, "force_constant_eV_per_Å2": 16.6}, {"assignment": "antisymmetric deformation of CH₃ on Ge", "at": "C160", "modes": 2, "harmonic_per_cm": {"r²SCAN+rVV10": 1441, "rev-vdW-DF2": 1402, "PBEsol": 1378}, "harmonic_with_D_per_cm": 1042, "normal_intensity_km_per_mol": {"r²SCAN+rVV10": 1.7, "rev-vdW-DF2": 1.6, "PBEsol": 1.8}, "in_plane_intensity_km_per_mol": {"PBEsol": 3.5}}, {"assignment": "umbrella of CH₃ on Ge", "at": "C160", "modes": 1, "harmonic_per_cm": {"r²SCAN+rVV10": 1229, "rev-vdW-DF2": 1200, "PBEsol": 1179}, "harmonic_with_D_per_cm": 949, "normal_intensity_km_per_mol": {"r²SCAN+rVV10": 1.4, "rev-vdW-DF2": 1.0, "PBEsol": 2.2}, "in_plane_intensity_km_per_mol": {"PBEsol": 6.4}}, {"assignment": "antisymmetric deformation of SiH₃ on Ge", "at": "Si159", "modes": 2, "harmonic_per_cm": {"r²SCAN+rVV10": 941, "rev-vdW-DF2": 908, "PBEsol": 889}, "range_per_cm": [938, 945], "harmonic_with_D_per_cm": 674}, {"assignment": "umbrella of SiH₃ on Ge", "at": "Si159", "modes": 1, "harmonic_per_cm": {"r²SCAN+rVV10": 858, "rev-vdW-DF2": 827, "PBEsol": 803}, "harmonic_with_D_per_cm": 635}, {"assignment": "rock of CH₃ on Ge", "at": "C160", "modes": 2, "harmonic_per_cm": {"r²SCAN+rVV10": 793, "rev-vdW-DF2": 771, "PBEsol": 761}, "range_per_cm": [791, 795], "harmonic_with_D_per_cm": 602, "normal_intensity_km_per_mol": {"r²SCAN+rVV10": 0.5, "rev-vdW-DF2": 0.4, "PBEsol": 0.7}, "in_plane_intensity_km_per_mol": {"PBEsol": 320}}, {"assignment": "Ge–C stretch of CH₃ on Ge", "at": "C160", "modes": 1, "harmonic_per_cm": {"r²SCAN+rVV10": 566, "rev-vdW-DF2": 546, "PBEsol": 562}, "harmonic_with_D_per_cm": 521, "normal_intensity_km_per_mol": {"r²SCAN+rVV10": 2.4, "rev-vdW-DF2": 2.2, "PBEsol": 2.3}, "in_plane_intensity_km_per_mol": {"PBEsol": 3.7}, "bond_Å": {"r²SCAN+rVV10": 1.97, "rev-vdW-DF2": 1.983, "PBEsol": 1.966}, "force_constant_eV_per_Å2": 11.4}, {"assignment": "rock of SiH₃ on Ge", "at": "Si159", "modes": 2, "harmonic_per_cm": {"r²SCAN+rVV10": 511, "rev-vdW-DF2": 489, "PBEsol": 480}, "range_per_cm": [507, 512], "harmonic_with_D_per_cm": 381, "normal_intensity_km_per_mol": {"r²SCAN+rVV10": 0.9, "rev-vdW-DF2": 0.9, "PBEsol": 0.7}}, {"assignment": "Ge–Si stretch of SiH₃ on Ge", "at": "Si159", "modes": 1, "harmonic_per_cm": {"r²SCAN+rVV10": 350, "rev-vdW-DF2": 336, "PBEsol": 341}, "harmonic_with_D_per_cm": 338, "normal_intensity_km_per_mol": {"r²SCAN+rVV10": 0.0, "rev-vdW-DF2": 0.0, "PBEsol": 0.0}, "in_plane_intensity_km_per_mol": {"PBEsol": 0.4}, "bond_Å": {"r²SCAN+rVV10": 2.375, "rev-vdW-DF2": 2.39, "PBEsol": 2.378}, "force_constant_eV_per_Å2": 8.5}], "agreement": "rev-vdW-DF2's wavenumbers lie a mean 3.2% below r²SCAN+rVV10's, and it agrees on the order of 6 of 6 pairs of bands 20 to 200 cm⁻¹ apart. PBEsol's wavenumbers lie a mean 3.7% below r²SCAN+rVV10's, and it agrees on the order of 6 of 6 pairs of bands 20 to 200 cm⁻¹ apart.", "positions_Å": "Ge11 8.38 7.67 13.80; Ge15 8.39 11.54 13.79; Si159 7.53 11.57 16.01; C160 7.64 7.62 15.63; H161 7.89 6.67 16.09; H162 8.05 8.43 16.22; H163 6.55 7.71 15.58; H164 6.17 10.97 16.03; H165 7.47 12.96 16.52; H166 8.41 10.77 16.90"}, "difference_spectrum": {"about": "r²SCAN+rVV10's harmonic spectrum of the moving groups alone, after the step less before, for a field along the normal, with Gaussian lines 20 cm⁻¹ wide at half height. These are its largest peaks above 1010 cm⁻¹ that come from the bands given, each as the km/mol of one line of the same height. A band that only shifts makes a loss beside a gain, though one of the two can be too low or too weak to be listed. Gases aren't included. Nor are any groups that were held, whose intensities can change by as much or more, as an adsorbate screens or turns them.", "peaks": [{"per_cm": 3030, "gain": 3.1, "mostly": "symmetric C–H stretch of CH₃ on Ge"}, {"per_cm": 2198, "mostly": "symmetric Si–H stretch of SiH₃ on Ge"}, {"per_cm": 1443, "gain": 1.7, "mostly": "antisymmetric deformation of CH₃ on Ge"}, {"per_cm": 1229, "gain": 1.4, "mostly": "umbrella of CH₃ on Ge"}]}, "notes": ["No bands were calculated before the step, where the reacting site has only bare atoms."], "run_times": ["r²SCAN+rVV10 relaxation in VASP, after a rough warm-up in PBEsol (166 atoms): 991 s on 32 vCPUs (AMD EPYC).", "r²SCAN+rVV10 force constants and dipole derivatives by finite differences in VASP, after a rough warm-up in PBEsol, 3 runs (166 atoms): 9,965 to 13,430 s each on 32 vCPUs (AMD EPYC).", "r²SCAN+rVV10 forces in two fields along the normal in VASP, after a rough warm-up in PBEsol (166 atoms): 1,452 s on 32 vCPUs (Intel Xeon).", "rev-vdW-DF2 relaxation in VASP, after a rough warm-up in PBEsol (166 atoms): 2,040 s on 16 vCPUs (AMD EPYC).", "rev-vdW-DF2 force constants and dipole derivatives by finite differences in VASP, after a rough warm-up in PBEsol, 2 runs (166 atoms): 9,931 to 13,753 s each on 16 vCPUs (AMD EPYC).", "rev-vdW-DF2 forces in two fields along the normal in VASP, after a rough warm-up in PBEsol (166 atoms): 1,333 s on 16 vCPUs (AMD EPYC).", "PBEsol relaxation in VASP, after a rough warm-up in PBEsol (166 atoms): 976 s on 16 vCPUs (AMD EPYC).", "PBEsol force constants and dipole derivatives by finite differences in VASP, after a rough warm-up in PBEsol, 2 runs (166 atoms): 5,706 to 7,334 s each on 16 vCPUs (AMD EPYC).", "PBEsol Born charges by perturbation theory in VASP, after a rough warm-up in PBEsol (166 atoms): 4,060 s on 16 vCPUs (AMD EPYC).", "PBEsol forces in two fields along the normal in VASP, after a rough warm-up in PBEsol (166 atoms): 1,181 s on 16 vCPUs (AMD EPYC)."]}